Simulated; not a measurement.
{"formula": "Ce2MnO2Te2", "space_group": "C2/m", "property": "electric field gradients and quadrupole couplings", "method": {"name": "r²SCAN", "program": "dft", "known_error": "In our tests on 74 crystals, none a known magnet or with a U, 83 quadrupole couplings lay typically 10% from the measured ones, but small ones can be far off, and in four salts with nearly degenerate d orbitals Fe's Mössbauer splittings were mostly 1.6 to 3 times too large."}, "notes": ["The gradients are for atoms at rest. Vzz is the tensor's principal value of largest size. A coupling is the size of eQVzz/h, for the isotope's tabulated quadrupole moment Q (Stone, IAEA, INDC(NDS)-0833, 2021).", "Spin–orbit coupling is left out, which can move the gradients at and beside Ce and Te. In our tests it moved some heavy elements' by next to nothing, and Bi's in Bi₂Se₃ by over half.", "The gradients are those of the magnetic state, whose order, uneven filling of the orbitals or slight distortion can give a site a gradient or an asymmetry that the structure's symmetry forbids. Where it makes a site's atoms differ, the largest is given. An NQR line leaves out the hyperfine field of that order, which would split it.", "The remaining notes are on the crystal's structure and ground state.", "r²SCAN leaves the 4f electron of trivalent Ce at the Fermi level, which can make an insulator a metal. A partly filled 4f shell has several states in r²SCAN, and a calculation can end in one that is up to 0.1 eV per atom above the lowest.", "Beside the open 4f shell of trivalent Ce, Eu or Yb, the gap in r²SCAN usually opens at the 4f levels, and was 4 to 8 times too narrow in our tests on five oxides.", "r²SCAN can choose the wrong magnetic order, or give one to a crystal that really has none."], "values": {"sites": {"Ce": {"Vzz_1e21_V_per_m2": null}, "Mn": {"Vzz_1e21_V_per_m2": -8.07, "asymmetry": 0.08, "Vzz_axis": "towards a neighbouring O", "isotope": "55Mn", "quadrupole_coupling_size_MHz": 64.4, "highest_NQR_line_MHz": 19.3}, "O": {"Vzz_1e21_V_per_m2": 2.18, "asymmetry": 0.11, "isotope": "17O", "quadrupole_coupling_size_MHz": 1.35, "highest_NQR_line_MHz": 0.405}, "Te": {"Vzz_1e21_V_per_m2": -6.91, "asymmetry": 0.56}}}, "structure": {"cell": {"a": 11.856, "b": 4.071, "c": 7.671, "beta": 122.54}, "sites": [["Ce", "4i", 0.1944, 0, 0.7673], ["Mn", "2a", 0, 0, 0], ["O", "4i", 0.1961, 0, 0.0748], ["Te", "4i", 0.4366, 0, 0.6757]], "relaxed_in": "r²SCAN", "starting_structure": "a calculated one from the Alexandria database"}, "ground_state": {"method": "r²SCAN", "program": "dft", "energy_above_hull_meV_per_atom": 44, "magnetic_order": "antiferromagnetic"}, "notes_on_the_results": {"notes": ["In 10²¹ V/m², Vzz comes out as +9.92 (asymmetry 0.63) at Ce. That isn't given as a value, since the f shell may be partly filled, and this calculation can't be relied on for which of its orbitals are filled.", "By Löwdin's projections, Mn's d orbitals hold 5.32 electrons, and dxy + dx²−y² − (dxz + dyz)/2 − dz² is +0.01, with z along the axis of Vzz. These counts move charge from anions to cations, so they compare only between sites with like neighbours, and to about 0.03 electron. A positive imbalance makes Vzz more positive, but uneven p orbitals, which aren't counted, often outweigh it."]}, "run_times": {"this_property": ["r²SCAN single point with electric field gradients (14 atoms, 120 k-points, spin-polarised): 1.7 min on 16 vCPUs (Intel Xeon).", "r²SCAN single point (14 atoms, 120 k-points, spin-polarised): 2.1 min on 16 vCPUs (Intel Xeon).", "Together these used 61 vCPU-minutes."]}}